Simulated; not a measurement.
{"material": "amorphous SiO₂/largely crystalline HfO₂ with an oxide layer of 50% Ba and 50% Mg, at 10.9×10¹⁴ cations/cm²", "family": "thinner and thicker dipole layers between amorphous silica and largely crystalline hafnia", "design": {"dopant": "Ba", "codopant": "Mg", "share": 50, "cations": 12}, "added_cations_1e14_per_cm2": {"Ba": 5.44, "Mg": 5.44}, "method": "Learned potentials made this structure. NEP89 quenched the two films, and PET-MAD relaxed them, and then, with every mass set to 25 u, melted the middle of the stack at 5000 K, held it at 3200 K for 4.5 ps, cooled it to 1400 K in 9 ps and then to 100 K, and relaxed it. r²SCAN at 500 eV (PAW, Γ point, dipole correction) then relaxed it for up to 12 steps, towards 0.12 eV/Å. Atoms tagged 0 stayed where the potentials put them, and those tagged 2 moved as one body. The undoped stacks' and crystalline oxides' values were calculated beforehand in the DFT code, with the same PAW files. A threshold shift is the vacuum step of a blank, which is the same stack with a layer of HfO₂, less this stack's. The blank's layer has as many cations as this one. What HSE06 adds to the blank is taken from a blank with eight. No cell was tested for whether bonds still join the silica to the hafnia.", "check_against_measurements": "At this dose the method failed its check. With La, Al and Y, mean shifts from the blank were 0.37 V off, where predicting no shift gives 0.29, though the three came out in the measured order. From the stack with no layer, which wasn't the check's zero, they were 0.20 V off. The measured values were interpolated or scaled from other doses, and the other elements and quantities are unchecked at this one. No measured shift was compared for Ba. Measured with Mg alone, in other stacks: −0.2 V (Ritzenthaler et al., ICICDT 2015) and −0.5 V (Sato et al., VLSI Symposium 2008), both at unknown doses.", "limits": "There is no silicon channel, gate metal or fixed charge, and the layer was put at the interface by hand. The potentials have no explicit long-range electrostatics. PET-MAD's energies favour large dipoles more than r²SCAN's do, so it probably exaggerates differences between layers. The slab's free faces can set its gap. The melt's height is fixed by an assumed volume for each oxide, which the added thickness mostly repeats.", "note": "This is one small glass. Its step scatters from glass to glass by 0.6 to 1.2 V, depending on the layer, so only the mean of many is a prediction. A state's shares are as the DFT code divides it among the atoms, and another division would give other shares.", "zero_of_the_shifts": "The blank only adds HfO₂ to HfO₂, which should shift nothing, yet its vacuum step lies 0.41 ± 0.05 V from that of the stack with no layer, for an unknown cause. So the zero of these shifts is unsure by about that much, and those from the blank were mostly more negative than the measured ones.", "threshold_shift_of_all_cells_V": {"mean": -1.386, "standard_error": 0.094, "cells": 127, "mean_from_the_stack_with_no_layer": -0.976}, "r2SCAN": {"vacuum_step_hafnia_less_silica_eV": -1.085, "slab_gap_eV": 4.038, "highest_filled_state_shares": {"O": 0.93, "Si": 0.01, "Hf": 0.02, "Ba": 0.02, "Mg": 0.02}, "lowest_empty_state_shares": {"O": 0.39, "Si": 0.0, "Hf": 0.6, "Ba": 0.0, "Mg": 0.0}, "threshold_shift_V": -0.691, "largest_force_left_eV_per_angstrom": 0.321, "dopants": {"Ba": {"effective_coordination_number": 5.46, "oxygen_bond_angstrom": 2.702, "share_of_its_oxygens_on_Si": 0.72, "share_of_its_oxygens_on_Hf": 0.28}, "Mg": {"effective_coordination_number": 4.17, "oxygen_bond_angstrom": 1.998, "share_of_its_oxygens_on_Si": 0.52, "share_of_its_oxygens_on_Hf": 0.43}}, "Si_O_Si_bridges": 39, "oxygens_on_one_Si": 18, "O_O_bonds": 0}, "structure_from_the_learned_potentials": {"cell_angstrom": [10.5, 10.5, 30.0], "elements": "O Si O Si O O O O O O Si O Si O O O O Si O Si O O O Si O O Si O O O O Si Si Si O O Si O Si O O O O O O O Si Si Si O Si O Si Si O Si O O O O Si O Si Si O O O O O O Si O O Hf O O O O O O O Hf O O Hf O O Hf Hf Hf Hf O O O O O Hf O O O O O Hf O Hf Hf Hf O Hf O Hf Hf O O O Hf O Hf Hf O O O O Hf O O O O O O Hf O O Hf O O Hf O O Hf Hf O O O O Ba Mg Ba O Mg O O Mg O O Ba Mg Ba O O Ba O Mg O O Ba O Mg", "tags": "100011000101101101011011100110011111000111001110001001111000010000000100112112122211122211122211212112212121122112112112212212222112221121122211111111111111111111111111", "positions_angstrom": [[1.792, 2.699, 10.459], [8.499, 0.38, 6.447], [6.005, 5.307, 8.039], [9.253, 5.872, 6.982], [8.859, 1.904, 13.747], [6.892, 3.82, 9.972], [2.183, 1.842, 8.228], [8.112, 10.235, 7.89], [0.698, 2.908, 6.307], [6.762, 8.71, 9.054], [9.8, 2.844, 7.155], [7.598, 6.842, 10.544], [1.017, 1.696, 9.343], [5.594, 0.103, 7.421], [3.182, 3.804, 12.316], [9.006, 0.162, 11.765], [1.512, 9.627, 7.896], [5.523, 0.645, 11.362], [10.091, 1.973, 8.491], [8.159, 7.797, 9.378], [4.246, 3.949, 9.789], [7.318, 10.379, 5.435], [6.283, 0.7, 9.902], [3.409, 3.042, 10.879], [4.95, 9.737, 11.852], [7.854, 5.862, 6.15], [1.434, 7.113, 6.133], [0.471, 8.836, 11.796], [2.854, 8.417, 9.812], [1.994, 0.681, 5.867], [9.397, 4.352, 7.521], [8.598, 9.774, 15.513], [10.056, 9.808, 10.877], [2.996, 3.356, 13.931], [2.262, 1.95, 14.023], [4.208, 1.659, 11.214], [5.011, 2.874, 6.232], [5.503, 6.865, 5.932], [4.252, 7.87, 5.94], [6.637, 1.209, 12.409], [7.804, 9.983, 14.044], [0.614, 0.428, 10.271], [9.069, 6.907, 8.246], [4.816, 9.271, 5.224], [9.288, 8.883, 9.836], [2.378, 7.046, 12.363], [5.494, 4.277, 15.708], [2.5, 8.381, 8.288], [2.096, 2.129, 6.623], [8.59, 2.023, 6.425], [0.755, 7.239, 12.274], [5.71, 4.23, 5.651], [5.738, 3.947, 8.916], [0.788, 4.75, 15.862], [8.184, 4.526, 12.813], [8.087, 0.73, 13.001], [9.862, 4.392, 15.199], [1.685, 7.072, 7.752], [0.053, 6.23, 6.014], [9.991, 10.393, 6.141], [1.025, 9.971, 6.366], [0.373, 7.321, 13.89], [6.66, 10.376, 8.603], [6.28, 5.552, 6.438], [3.852, 8.416, 7.407], [5.303, 1.534, 5.35], [3.381, 3.003, 6.198], [5.571, 2.79, 7.777], [1.128, 8.597, 5.538], [8.042, 8.386, 16.047], [5.718, 0.02, 5.798], [2.946, 6.941, 5.447], [9.827, 2.78, 18.931], [6.573, 1.447, 17.206], [6.438, 9.326, 22.956], [8.207, 5.354, 21.154], [3.225, 8.551, 19.978], [6.435, 4.079, 22.958], [6.664, 2.837, 18.744], [8.188, 3.753, 24.768], [8.187, 9.005, 24.769], [4.685, 5.194, 23.251], [2.812, 5.724, 18.917], [4.421, 8.11, 17.683], [9.927, 1.425, 20.602], [9.936, 9.328, 22.953], [1.194, 1.311, 24.716], [8.186, 10.442, 23.243], [1.129, 4.071, 19.198], [3.015, 1.676, 20.583], [8.212, 4.056, 19.463], [9.939, 1.353, 22.762], [4.688, 1.311, 24.715], [2.934, 4.08, 22.958], [4.765, 4.386, 17.156], [1.149, 3.797, 17.113], [4.688, 10.441, 23.244], [4.703, 0.33, 21.014], [1.185, 3.751, 24.776], [1.226, 0.222, 21.15], [6.554, 5.374, 19.174], [6.437, 6.604, 22.766], [2.936, 7.857, 24.348], [0.915, 7.854, 20.527], [2.936, 2.604, 24.343], [4.602, 4.391, 19.132], [9.937, 2.607, 24.344], [2.856, 0.398, 18.999], [1.362, 9.487, 19.413], [1.182, 9.004, 24.77], [1.186, 5.192, 23.251], [9.917, 6.573, 20.67], [6.614, 0.318, 19.006], [2.939, 1.357, 22.756], [8.167, 0.21, 21.163], [2.786, 6.772, 20.651], [4.682, 3.751, 24.772], [6.588, 6.775, 20.607], [4.687, 9.623, 18.866], [9.94, 4.076, 22.957], [8.18, 1.314, 24.713], [1.221, 5.345, 21.062], [1.193, 6.564, 24.72], [1.185, 10.444, 23.243], [1.301, 8.737, 17.602], [2.941, 6.607, 22.764], [2.935, 9.332, 22.961], [9.936, 6.603, 22.766], [8.188, 6.563, 24.721], [9.878, 5.327, 19.093], [6.428, 1.563, 20.64], [6.435, 1.354, 22.757], [4.688, 9.001, 24.769], [6.438, 7.855, 24.348], [1.132, 2.667, 20.691], [8.176, 2.712, 20.908], [9.937, 7.859, 24.345], [4.633, 5.766, 20.933], [8.196, 0.569, 16.478], [6.435, 2.606, 24.341], [8.188, 5.193, 23.248], [4.687, 6.561, 24.725], [6.016, 8.472, 19.908], [2.963, 3.14, 19.083], [6.138, 5.616, 15.122], [4.742, 7.32, 10.735], [2.232, 6.565, 14.286], [5.428, 8.336, 15.504], [10.198, 9.834, 15.301], [8.01, 9.521, 19.614], [5.088, 0.244, 16.994], [6.658, 3.072, 15.827], [2.692, 7.314, 17.256], [10.344, 6.112, 11.609], [1.929, 4.54, 14.522], [2.594, 9.991, 12.994], [7.936, 5.016, 11.006], [0.073, 3.612, 12.533], [4.838, 2.895, 20.638], [2.826, 8.139, 15.21], [8.336, 6.785, 13.835], [4.388, 3.615, 14.669], [8.108, 3.544, 14.49], [8.428, 7.752, 20.223], [10.002, 10.451, 19.178], [0.458, 1.266, 16.769], [1.203, 6.272, 16.225], [0.762, 8.244, 15.71]]}, "structure_after_r2SCAN": {"cell_angstrom": [10.5, 10.5, 30.0], "elements": "O Si O Si O O O O O O Si O Si O O O O Si O Si O O O Si O O Si O O O O Si Si Si O O Si O Si O O O O O O O Si Si Si O Si O Si Si O Si O O O O Si O Si Si O O O O O O Si O O Hf O O O O O O O Hf O O Hf O O Hf Hf Hf Hf O O O O O Hf O O O O O Hf O Hf Hf Hf O Hf O Hf Hf O O O Hf O Hf Hf O O O O Hf O O O O O O Hf O O Hf O O Hf O O Hf Hf O O O O Ba Mg Ba O Mg O O Mg O O Ba Mg Ba O O Ba O Mg O O Ba O Mg", "tags": "100011000101101101011011100110011111000111001110001001111000010000000100112112122211122211122211212112212121122112112112212212222112221121122211111111111111111111111111", "positions_angstrom": [[1.855, 2.741, 10.447], [8.499, 0.38, 6.447], [6.005, 5.307, 8.039], [9.253, 5.872, 6.982], [9.148, 2.167, 13.406], [6.881, 3.752, 9.967], [2.183, 1.842, 8.228], [8.112, 10.235, 7.89], [0.698, 2.908, 6.307], [6.809, 8.72, 9.09], [9.8, 2.844, 7.155], [7.681, 6.86, 10.575], [1.037, 1.747, 9.337], [5.594, 0.103, 7.421], [3.305, 3.935, 12.224], [9.0, 0.248, 11.545], [1.512, 9.627, 7.896], [5.628, 0.745, 11.4], [10.091, 1.973, 8.491], [8.219, 7.811, 9.392], [4.253, 3.975, 9.724], [7.318, 10.379, 5.435], [6.29, 0.707, 9.898], [3.474, 3.081, 10.843], [5.126, 9.856, 12.004], [7.854, 5.862, 6.15], [1.434, 7.113, 6.133], [0.579, 9.059, 11.812], [2.85, 8.432, 9.805], [1.994, 0.681, 5.867], [9.397, 4.352, 7.521], [9.216, 10.219, 15.268], [10.133, 9.878, 10.801], [3.325, 3.677, 13.879], [2.665, 2.275, 14.207], [4.288, 1.725, 11.232], [5.011, 2.874, 6.232], [5.503, 6.865, 5.932], [4.252, 7.87, 5.94], [6.774, 1.396, 12.368], [8.17, 10.273, 13.96], [0.7, 0.458, 10.207], [9.069, 6.907, 8.246], [4.816, 9.271, 5.224], [9.391, 8.86, 9.828], [2.651, 7.343, 12.318], [5.898, 4.703, 15.446], [2.5, 8.381, 8.288], [2.096, 2.129, 6.623], [8.59, 2.023, 6.425], [1.036, 7.51, 12.237], [5.71, 4.23, 5.651], [5.738, 3.947, 8.916], [1.165, 5.092, 15.718], [8.462, 4.79, 12.74], [8.288, 0.971, 12.818], [10.256, 4.645, 15.086], [1.685, 7.072, 7.752], [0.053, 6.23, 6.014], [9.991, 10.393, 6.141], [1.025, 9.971, 6.366], [0.67, 7.586, 13.854], [6.66, 10.376, 8.603], [6.28, 5.552, 6.438], [3.852, 8.416, 7.407], [5.303, 1.534, 5.35], [3.381, 3.003, 6.198], [5.571, 2.79, 7.777], [1.128, 8.597, 5.538], [9.052, 8.743, 15.874], [5.718, 0.02, 5.798], [2.946, 6.941, 5.447], [10.329, 3.229, 18.713], [7.08, 1.847, 16.946], [6.936, 9.806, 22.681], [8.704, 5.815, 20.875], [3.699, 9.011, 19.715], [6.933, 4.56, 22.682], [7.207, 3.246, 18.459], [8.686, 4.234, 24.493], [8.685, 9.485, 24.494], [5.183, 5.674, 22.976], [3.314, 6.175, 18.664], [4.89, 8.582, 17.417], [10.416, 1.888, 20.339], [10.434, 9.808, 22.677], [1.692, 1.791, 24.44], [8.684, 10.923, 22.967], [1.609, 4.509, 18.984], [3.51, 2.121, 20.312], [8.705, 4.499, 19.19], [10.437, 1.833, 22.486], [5.186, 1.791, 24.44], [3.432, 4.561, 22.683], [5.201, 4.806, 16.903], [1.637, 4.165, 16.935], [5.186, 10.922, 22.968], [5.192, 0.786, 20.73], [1.682, 4.232, 24.5], [1.73, 0.677, 20.875], [7.035, 5.811, 18.898], [6.935, 7.084, 22.491], [3.434, 8.338, 24.072], [1.404, 8.3, 20.276], [3.434, 3.085, 24.068], [5.072, 4.856, 18.875], [10.435, 3.087, 24.068], [3.318, 0.849, 18.705], [1.836, 9.924, 19.175], [1.68, 9.485, 24.494], [1.684, 5.672, 22.975], [10.397, 7.026, 20.39], [7.104, 0.734, 18.736], [3.437, 1.838, 22.48], [8.658, 0.667, 20.886], [3.276, 7.225, 20.383], [5.18, 4.232, 24.496], [7.078, 7.216, 20.328], [5.17, 10.069, 18.616], [10.438, 4.557, 22.681], [8.677, 1.795, 24.438], [1.711, 5.808, 20.791], [1.691, 7.044, 24.444], [1.683, 10.924, 22.967], [1.675, 9.143, 17.368], [3.439, 7.088, 22.488], [3.433, 9.812, 22.686], [10.434, 7.083, 22.49], [8.686, 7.043, 24.446], [10.371, 5.781, 18.818], [6.932, 2.01, 20.361], [6.933, 1.834, 22.482], [5.186, 9.481, 24.494], [6.935, 8.335, 24.072], [1.631, 3.116, 20.464], [8.657, 3.178, 20.656], [10.435, 8.34, 24.07], [5.128, 6.223, 20.672], [8.724, 0.963, 16.24], [6.932, 3.086, 24.066], [8.686, 5.673, 22.973], [5.185, 7.041, 24.45], [6.478, 8.898, 19.649], [3.448, 3.589, 18.851], [6.499, 6.068, 14.872], [4.802, 7.507, 10.77], [2.556, 6.938, 14.247], [5.836, 8.805, 15.215], [10.791, 10.368, 14.929], [8.559, 9.988, 19.332], [5.568, 0.694, 16.72], [7.038, 3.475, 15.581], [3.128, 7.822, 16.965], [10.637, 6.404, 11.556], [2.28, 4.897, 14.396], [2.65, 10.241, 13.198], [7.808, 4.991, 11.01], [0.391, 4.042, 12.394], [5.356, 3.346, 20.347], [3.405, 8.454, 15.011], [8.611, 7.123, 13.492], [4.778, 4.067, 14.401], [8.556, 3.762, 14.361], [8.916, 8.199, 19.911], [10.488, 10.894, 18.939], [1.25, 1.612, 16.556], [1.539, 6.624, 16.101], [0.623, 8.433, 15.762]]}, "run_times": ["melt and quench of 2 cells with the learned potential PET-MAD, 64 runs (168 atoms): 2,081 to 5,093 s each on 4 vCPUs (AMD EPYC, Intel Xeon).", "r²SCAN relaxation, 127 runs (168 atoms): 87 to 958 s each on 16 vCPUs (AMD EPYC, Intel Xeon).", "HSE06 single point, 4 runs (168 atoms): 447 to 773 s each on 16 vCPUs (AMD EPYC, Intel Xeon)."]}